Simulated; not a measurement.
{"formula": "LaNiIrGe2", "space_group": "I-4m2", "property": "magnetic ordering temperature, exchange couplings and magnons", "method": {"name": "r²SCAN linear response, with a classical Monte Carlo", "program": "The DFT code and UppASD 6.0.2"}, "notes": ["The spins are turned slightly, with all the electrons free to relax, and the energy is mapped on E = −Σ J e·e over pairs of unit vectors, so a positive J favours parallel spins.", "The Curie–Weiss temperature is much rougher than an ordering temperature, and can have the wrong sign where couplings compete.", "A coupling's neighbours are the number of such pairs that an atom of its first site has, on average.", "The values leave out spin–orbit coupling.", "The remaining notes are on the crystal's structure and ground state.", "r²SCAN can give a metal moments that are too large, or that the real one lacks, and can choose the wrong order."], "caution": "Some of these results are doubtful; see the notes after them.", "structure": {"cell": {"a": 4.155, "c": 10.544}, "sites": [["La", "2a", 0, 0, 0], ["Ni", "2c", 0, 0.5, 0.25], ["Ir", "2d", 0, 0.5, 0.75], ["Ge", "4e", 0, 0, 0.3714]], "relaxed_in": "r²SCAN", "starting_structure": "a calculated one from the Alexandria database"}, "values": {"curie_temperature_K": 142, "mean_field_temperature_K": 194, "curie_weiss_temperature_K": 194, "model_keeps_the_order": true, "magnon_bandwidth_meV": 238, "spin_wave_stiffness_meV_Å2": 649, "exchange_stiffness_pJ_per_m": 2.4, "mean_spins_with_what_they_induce_μB": {"Ni": 0.86}, "chief_couplings": [{"pair": "Ni–Ni", "distance_Å": 4.15, "neighbours": 4, "J_meV": 0.27}, {"pair": "Ni–Ni", "distance_Å": 5.88, "neighbours": 4, "J_meV": 11.5}, {"pair": "Ni–Ni", "distance_Å": 6.04, "neighbours": 8, "J_meV": 0.2}, {"pair": "Ni–Ni", "distance_Å": 8.31, "neighbours": 4, "J_meV": -1.3}, {"pair": "Ni–Ni", "distance_Å": 8.42, "neighbours": 16, "J_meV": 0.19}]}, "ground_state": {"method": "r²SCAN", "program": "dft", "energy_above_hull_meV_per_atom": 83, "magnetic_order": "ferromagnetic"}, "notes_on_the_results": {"notes": ["In this calculation it is a metal. The moment on Ir (0.22 μB) counts as induced, and not as a spin. Induced moments are by Hirshfeld's partitioning.", "All of one atom's couplings add up to: Ni +50.2 meV. The model fades them out between 12 and 24 Å, and each sum is of the faded ones, though the chief couplings are given whole.", "In the model this order is stable against every small turn, so no spiral, canting or other order lies lower.", "Moments this small change their size as they turn, which the model leaves out, so the temperatures may be wrong by a factor of two or more.", "The magnons are from linear spin-wave theory without anisotropy. Their stiffness is the geometric mean of three principal values that run from 230 to 1100 meV Å². The higher magnons would be broadened by the electrons' spin flips. The model holds these small moments at a fixed size, so its magnons may be far off.", "The response is on a k-mesh of 1,125 points, with a smearing of 0.1 eV.", "A metal's distant couplings converge slowly. In our test on 142 metals of up to 16 atoms, by the force theorem, a k-mesh 1.5 times as fine, with the couplings faded out by 36 Å, changed the mean-field temperature by a median 1%. It changed those stiffnesses and magnon speeds that we would give as values by a median 3%, and one in ten by over 14%, and it reversed the order's stability against small turns in 9 of the metals.", "The remaining notes are on the crystal's structure and ground state.", "The crystal lies 83 meV per atom above another structure of this formula, one built by analogy with a form of CeNiIrGe₂, in space group P4/nmm."]}, "run_times": {"this_property": ["r²SCAN single point (5 atoms, 200 k-points, spin-polarised, light settings): 10 s on 4 vCPUs (Intel Xeon).", "r²SCAN single point with exchange couplings (5 atoms, 1,125 k-points, spin-polarised): 9.2 min on 4 vCPUs (Intel Xeon).", "UppASD, classical Heisenberg Monte Carlo temperature scan with the model's ground state and spin waves (1 spin and 316 couplings per cell, supercells of some thousands of spins): 5.8 min on 2 vCPUs (AMD EPYC).", "Together these used 49 vCPU-minutes."]}}